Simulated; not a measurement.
{"formula": "Rb3YF6", "space_group": "Fm-3m", "property": "infrared spectrum", "method": {"name": "r²SCAN, from the harmonic vibrations at Γ and the Born charges", "program": "dft", "known_error": "In our tests of r²SCAN on 200 measured infrared and Raman lines of 41 crystals, half of the frequencies were within 1.6% and nine in ten within 7%, soft ones worst, but no intensity was compared with a measurement."}, "notes": ["By symmetry, the optical modes are A1g + Eg + 2T2g, seen in Raman spectra alone; 4T1u, seen in infrared spectra alone; and T1g + T2u, seen in neither.", "Only a few kinds of bond are examined in naming a mode's motion, so it may also stretch others.", "The lines are at their harmonic, transverse frequencies, and a negative one is imaginary. Stability away from Γ wasn't calculated. Intensities are areas, averaged over directions and for a mole of the formula as it's written. A relative one has the largest as 100, and is null where symmetry forbids the line. Only the main shares of the kinetic energy are given.", "The remaining notes are on the crystal's structure and ground state.", "The gap of a halide in r²SCAN is typically 25 to 35% too narrow, by our tests."], "caution": "Some of these results are doubtful; see the notes after them.", "structure": {"cell": {"a": 9.566}, "sites": [["Rb", "4a", 0, 0, 0], ["Rb", "8c", 0.25, 0.25, 0.25], ["Y", "4b", 0.5, 0.5, 0.5], ["F", "24e", 0.2745, 0, 0]], "relaxed_in": "r²SCAN", "starting_structure": "a calculated one from the Materials Cloud three-dimensional crystals database, as copied in the data set Massive Atomic Diversity"}, "values": {"infrared_active_lines": 4, "strongest_line_cm-1": null, "as_calculated_for_the_unstable_structure": {"strongest_line_cm-1": 424, "its_intensity_km_per_mol": 1299, "total_intensity_km_per_mol": 1941, "highest_polar_longitudinal_frequency_cm-1": 487, "lines": [{"frequency_cm-1": -100, "symmetry": "T1g", "relative_intensity": null, "raman_active": false, "kinetic_energy": "F 100%", "motion": "turns YF₆ groups"}, {"frequency_cm-1": -52, "symmetry": "T1u", "relative_intensity": 31, "raman_active": false, "kinetic_energy": "Rb 54%, F 41%"}, {"frequency_cm-1": -35, "symmetry": "T2g", "relative_intensity": null, "raman_active": true, "kinetic_energy": "Rb 92%"}, {"frequency_cm-1": -23, "symmetry": "T2u", "relative_intensity": null, "raman_active": false, "kinetic_energy": "F 100%", "motion": "bends YF₆ groups"}, {"frequency_cm-1": 111, "symmetry": "T1u", "relative_intensity": 13, "raman_active": false, "kinetic_energy": "Rb 69%, F 30%"}, {"frequency_cm-1": 173, "symmetry": "T2g", "relative_intensity": null, "raman_active": true, "kinetic_energy": "F 92%", "motion": "bends YF₆ groups"}, {"frequency_cm-1": 189, "symmetry": "T1u", "relative_intensity": 5, "raman_active": false, "kinetic_energy": "Y 53%, F 26%, Rb 21%", "motion": "bends YF₆ groups"}, {"frequency_cm-1": 413, "symmetry": "Eg", "relative_intensity": null, "raman_active": true, "kinetic_energy": "F 100%", "motion": "stretches Y–F antisymmetrically"}, {"frequency_cm-1": 424, "symmetry": "T1u", "relative_intensity": 100, "raman_active": false, "kinetic_energy": "F 78%, Y 22%", "motion": "stretches Y–F antisymmetrically"}, {"frequency_cm-1": 505, "symmetry": "A1g", "relative_intensity": null, "raman_active": true, "kinetic_energy": "F 100%", "motion": "stretches Y–F symmetrically"}]}}, "ground_state": {"method": "r²SCAN", "program": "dft", "energy_above_hull_meV_per_atom": 66, "magnetic_order": "none"}, "notes_on_the_results": {"notes": ["No line or strength counts as a value, since the structure is unstable.", "The Born charges, as means over directions and each element's atoms, are 1.22 for Rb, 3.35 for Y and −1.17 for F. A line's dipole needn't follow from the mean Born charges, since their principal values run from −1.76 to −0.87 for F.", "An imaginary frequency means that in r²SCAN the crystal would distort along that vibration. Moving the atoms along the vibration at 100i cm⁻¹ would lower the space group to I4/m, R-3 or C2/m, or further, depending on how its components are combined.", "The remaining notes are on the crystal's structure and ground state.", "Another structure of this formula, one built by analogy with a form of K₃YF₆, in space group P2_1/c, lies 57 meV per atom below the crystal."]}, "run_times": {"this_property": ["r²SCAN DFPT Γ-point phonons, permittivity and Born charges with their ground state (10 atoms, 4×4×4 k-mesh, further k-points of its own for the field's response): 18 s on 16 vCPUs (AMD EPYC)."]}}